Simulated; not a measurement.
{"formula": "Ta2Mo", "space_group": "Cmcm", "property": "electric field gradients and quadrupole couplings", "method": {"name": "r²SCAN", "program": "dft", "known_error": "In our tests on 74 crystals, 83 quadrupole couplings of various elements lay typically 10% from the measured ones, and within 25% four times in five, though small ones can be far off."}, "notes": ["The gradients are for atoms at rest. Vzz is the tensor's principal value of largest size. A coupling is the size of eQVzz/h, for the isotope's tabulated quadrupole moment Q (Stone, IAEA, INDC(NDS)-0833, 2021). A site's number counts its element's sites in the structure's order.", "Spin–orbit coupling is left out, which can move the gradients at and beside Ta. In our tests it moved some heavy elements' by next to nothing, and Bi's in Bi₂Se₃ by over half."], "caution": "Some of these results are doubtful; see the notes after them.", "values": {"sites": {"Ta1": {"Vzz_1e21_V_per_m2": -4.79, "asymmetry": 0.61, "isotope": "181Ta", "quadrupole_coupling_size_MHz": 367, "highest_NQR_line_MHz": 75.7}, "Ta2": {"Vzz_1e21_V_per_m2": 2.96, "asymmetry": 0.85, "isotope": "181Ta", "quadrupole_coupling_size_MHz": 227, "highest_NQR_line_MHz": 44.9}, "Mo": {"Vzz_1e21_V_per_m2": 0.3, "asymmetry": 0.86, "Vzz_axis": "along b", "isotope": "95Mo", "quadrupole_coupling_size_MHz": 0.159, "highest_NQR_line_MHz": 0.043}}}, "structure": {"cell": {"a": 3.239, "b": 13.642, "c": 4.648}, "sites": [["Ta", "4c", 0, 0.0797, 0.25], ["Ta", "4c", 0, 0.7569, 0.25], ["Mo", "4c", 0, 0.416, 0.25]], "relaxed_in": "r²SCAN", "starting_structure": "a calculated one from the Alexandria database"}, "ground_state": {"method": "r²SCAN", "program": "dft", "energy_above_hull_meV_per_atom": 5, "magnetic_order": "none"}, "notes_on_the_results": {"notes": ["At Mo, a coarser mesh of k-points changes the gradient by 14%.", "By Löwdin's projections, Mo's d orbitals hold 5.44 electrons, and dxy + dx²−y² − (dxz + dyz)/2 − dz² is −0.09, with z along the axis of Vzz. These counts move charge from anions to cations, so they compare only between sites with like neighbours, and to about 0.03 electron. A positive imbalance makes Vzz more positive, but uneven p orbitals, which aren't counted, often outweigh it.", "At Ta1 and Ta2, a coarser mesh of k-points may change the gradient by up to a quarter, or by 0.04 × 10²¹ V/m² where it is small.", "Where the asymmetry is near 1, Vzz's sign and axis say little.", "The remaining notes are on the crystal's structure and ground state.", "The crystal lies 5 meV per atom above another structure of this formula, one from Alexandria in space group I4/mmm."]}, "run_times": {"this_property": ["r²SCAN single point with electric field gradients (6 atoms, 4,200 k-points): 16 s on 16 vCPUs (AMD EPYC).", "r²SCAN single point with electric field gradients (6 atoms, 1,750 k-points): 26 s on 4 vCPUs (AMD EPYC).", "r²SCAN single point (6 atoms, 900 k-points): 23 s on 4 vCPUs (AMD EPYC).", "Together these used 7.5 vCPU-minutes."]}}